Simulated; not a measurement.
{"formula": "Y2NiZnSi2", "space_group": "Pmm2", "property": "plasma frequency and Fermi velocity", "method": {"name": "r²SCAN", "program": "The DFT code and BoltzTraP2 26.3.1", "known_error": "In our tests on 28 metals, its plasma frequencies missed the measured ones by 13% in the median and were mostly too high, most of all in the magnets Fe and FeSn, at 1.7 and 2.6 times the measured."}, "notes": ["BoltzTraP2 interpolated the bands from 5600 irreducible k-points. The sums over the Fermi surface are at 300 K, without spin–orbit coupling. The plasma frequency is Drude's, unscreened. All electrons are taken to have one mean free path λ, which isn't calculated. Correlations that make electrons heavier are left out."], "values": {"plasma_frequency_eV": 3.84, "rms_fermi_velocity_1e5_m_per_s": 4.59, "resistivity_times_mean_free_path_1e-16_ohm_m2": 16.1, "lowest_plasma_frequency_eV": 3.38, "highest_plasma_frequency_eV": 4.38, "resistivity_times_mean_free_path_along_best_axis_1e-16_ohm_m2": 13.0, "resistivity_times_mean_free_path_along_worst_axis_1e-16_ohm_m2": 18.2}, "structure": {"cell": {"a": 4.075, "b": 4, "c": 6.975}, "sites": [["Y", "1a", 0, 0, 0], ["Y", "1b", 0, 0.5, 0.4826], ["Ni", "1c", 0.5, 0, 0.3197], ["Zn", "1d", 0.5, 0.5, 0.825], ["Si", "1c", 0.5, 0, 0.6429], ["Si", "1d", 0.5, 0.5, 0.1663]], "relaxed_in": "r²SCAN", "starting_structure": "a calculated one, made by putting other elements into a structure from the Materials Project or the Crystallography Open Database and relaxing it with the learned potential PET-OMat"}, "ground_state": {"method": "r²SCAN", "program": "dft", "energy_above_hull_meV_per_atom": 7, "magnetic_order": "none"}, "notes_on_the_results": {"notes": ["The plasma frequency is 4.38 eV along b, 3.70 along c and 3.38 along a, with a root mean square of 3.84. On their own k-mesh, these sums have 0.51 states per eV and atom at the Fermi level.", "The resistivity times λ is 13.0 × 10⁻¹⁶ Ω m² along b, 18.1 along a and 18.2 along c, with a harmonic mean of 16.1."]}, "run_times": {"this_property": ["r²SCAN single point with band energies (6 atoms, 392 k-points, bands at 120 k-points): 23 s on 4 vCPUs (AMD EPYC).", "r²SCAN single point with band energies, 10 runs (6 atoms, 392 k-points): from 10 s (bands at 320 k-points) to 37 s (bands at 2,016 k-points) on 16 vCPUs (AMD EPYC), summing to 3.3 min.", "BoltzTraP2, band interpolation and Boltzmann transport, 4 runs (6 atoms, 6 bands): from 5 s (120 irreducible k-points) to 31 s (2,016 irreducible k-points) on 4 vCPUs (AMD EPYC), summing to 48 s.", "BoltzTraP2, band interpolation and Boltzmann transport (6 atoms, 6 bands, 5,600 irreducible k-points): 2.5 min on 32 vCPUs (AMD EPYC).", "Together these used 2.3 vCPU-hours."]}}